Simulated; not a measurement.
{"formula": "La(CN2)F", "space_group": "Cmcm", "property": "large polarons", "method": {"name": "r²SCAN, by Fröhlich's model and Feynman's solution of it, from the band masses, the Born charges and the vibrations at Γ", "program": "dft", "known_error": "In our tests on six simple semiconductors and halides, the electrons' coupling lay within 20% of the value that follows from measurements in five (listed by Devreese, arXiv:cond-mat/0004497) and was half of it in CuCl (whose measured phonon we took from memory), and holes, edges of d or f bands and compounds of Pb, Bi or Po weren't tested."}, "notes": ["Masses are in electron masses, at the polar phonons' energy from each band edge, and α is the Fröhlich coupling. The model leaves out short-range forces, which can trap a carrier whatever its α.", "Here k is in the reciprocal vectors of the cell that is given.", "The remaining notes are on the crystal's structure and ground state.", "The gap in r²SCAN is typically 20 to 30% too narrow, by our tests."], "caution": "Some of these results are doubtful; see the notes after them.", "structure": {"cell": {"a": 3.876, "b": 8.735, "c": 7.841}, "sites": [["La", "4c", 0, 0.2774, 0.25], ["C", "4a", 0, 0, 0], ["N", "8f", 0, 0.1316, 0.5525], ["F", "4c", 0, 0.5822, 0.25]], "relaxed_in": "r²SCAN", "starting_structure": "a calculated one from the Materials Project"}, "values": {"electron_frohlich_coupling": 2.99, "electron_polaron_binding_meV": 156, "electron_polaron_mass_m_e": 1.8, "hole_frohlich_coupling": 3.03, "hole_polaron_binding_meV": 156, "hole_polaron_mass_m_e": 1.8, "mean_longitudinal_polar_phonon_meV": 50}, "ground_state": {"method": "r²SCAN", "program": "dft", "energy_above_hull_meV_per_atom": 0, "magnetic_order": "none"}, "notes_on_the_results": {"notes": ["ε∞ is 4.04 and ε₀ is 14.5, and 1/ε∞ − 1/ε₀, as a mean over directions, is 0.179. The longitudinal polar modes that screen most lie between 40 and 84 meV.", "Electrons, at the zone-boundary point k = (0, 1, 0): the conductivity mass is 0.95, and α uses ⟨√m⟩² = 0.95. Summed over the polar modes, α is 2.99, and with a mean phonon of 50 meV the length √(ħ/2mω) is 9.0 Å. The polaron is bound by 156 meV, and its mass is 1.8.", "Holes, at the zone-boundary point k = (0, 1, 0): the conductivity mass is 0.87, and α uses ⟨√m⟩² = 0.95. Summed over the polar modes, α is 3.03, and with a mean phonon of 50 meV the length √(ħ/2mω) is 9.0 Å. The polaron is bound by 156 meV, and its mass is 1.8. By direction and band, the masses run from about 0.55 to 2.3 or more, so one mass stands for them only roughly."]}, "run_times": {"this_property": ["r²SCAN DFPT Γ-point phonons, permittivity and Born charges with their ground state (10 atoms, 80 k-points, 320-point k-mesh for the field's response in a reduced basis): 83 s on 16 vCPUs (AMD EPYC).", "r²SCAN single point with band energies (10 atoms, 80 k-points, bands at 56 k-points): 5 s on 4 vCPUs (AMD EPYC).", "Together these used 22 vCPU-minutes."]}}